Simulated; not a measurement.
{"formula": "CdZn4Se5", "space_group": "R3m", "property": "point defect", "of": {"defect": "Li on Cd's site"}, "method": {"name": "HSE06 supercell at one k-point, with the atoms held where r²SCAN left them after a search in PBEsol, and corrected for its size", "program": "VASP 6.6.1, with our DFT code for the band gap and the permittivities, and pydefect 0.10.1 for the correction", "known_error": "Only two deep acceptors' levels were checked, which were 0.06 and 0.13 eV deeper than measured; it binds localised holes less deeply than our study in r²SCAN, by up to 2 eV in the widest gaps."}, "notes": ["Charges from +1 to −1 were calculated, in a supercell of 70 atoms whose images lie 10.7 Å apart. There, at one mean-value k-point, away from Γ, VASP relaxed eight defect structures with PBEsol, and then, with r²SCAN, the best at each charge that the defect held. A relaxation stops, often at its first step in the second functional, once it is predicted to gain under 4 meV more in the first or 8 meV in the second, and that gain is counted. One that runs out of steps may have up to 50 meV left. The size correction (after Kumagai and Oba) uses a static permittivity of 9.6 to 9.8 by axis.", "Only the nearest neighbours are listed, so longer bonds may be left out.", "The remaining notes are on the crystal's structure and ground state.", "The gap in r²SCAN is typically 20 to 30% too narrow, by our tests."], "caution": "The crystal's structure or ground state is in some doubt; see the notes after the results.", "structure": {"cell": {"a": 4.061, "c": 50.14}, "sites": [["Cd", "3a", 0, 0, 0], ["Zn", "3a", 0, 0, 0.1979], ["Zn", "3a", 0, 0, 0.4018], ["Zn", "3a", 0, 0, 0.5958], ["Zn", "3a", 0, 0, 0.7998], ["Se", "3a", 0, 0, 0.0526], ["Se", "3a", 0, 0, 0.2468], ["Se", "3a", 0, 0, 0.4507], ["Se", "3a", 0, 0, 0.6445], ["Se", "3a", 0, 0, 0.8487]], "relaxed_in": "r²SCAN", "starting_structure": "a calculated one from the Alexandria database"}, "values": {"host_band_gap_eV": 1.91, "stable_charges": [0, -1], "further_charges_may_be_stable": true, "transition_levels": [{"charges": "0/-1", "above_valence_band_eV": 0.25, "below_conduction_band_eV": 1.65}]}, "ground_state": {"method": "r²SCAN", "program": "our DFT code", "energy_above_hull_meV_per_atom": 17, "magnetic_order": "none"}, "notes_on_the_results": {"notes": ["VASP then ran HSE06 on three of the defect's structures and on the perfect cell, with the atoms held. Those are the states that were stable in r²SCAN or might become so, and the hybrid hasn't tested any other charge. The valence-band top is the perfect cell's highest level, moved by r²SCAN's step from its k-point to the true top, and the gap of 1.9 eV is HSE06's by our DFT code.", "As the Fermi level rises through the gap, the defect's charge goes from 0 to −1. (0/−1) lies 0.25 eV above the valence-band top and 1.65 eV below the conduction-band bottom. No positive state was found to be stable in the gap (but no starting structure put a second hole into the first one's distortion).", "Counting from the valence-band top, the study from r²SCAN's energies, in the same gap, has (0/−1) at 0.27 eV. That study's energy at a charge of 0 isn't plain r²SCAN's, whose self-interaction tends to spread a carrier. The trapped hole's energy is taken from its orbital, as calculated in the same structure without that carrier.", "At a charge of −1, it has 4 Se at 2.44 to 2.53 Å, where Cd had 4 Se at 2.59 to 2.64 Å. At a charge of 0, with one unpaired electron and 83% of the atoms' spin on seven Se, it has 4 Se at 2.46 to 2.51 Å, where Cd had 4 Se at 2.59 to 2.64 Å.", "The remaining notes are on the crystal's structure and ground state.", "Another structure of this formula, one from the Materials Project in space group I-4m2, lies 8 meV per atom below the crystal."]}, "run_times": {"this_property": ["Our DFT code, r²SCAN single point (10 atoms, 49 k-points): 9 s on 4 vCPUs (AMD EPYC).", "Our DFT code, HSE06 single point (10 atoms, 100 k-points): 84 s on 16 vCPUs (AMD EPYC).", "Our DFT code, r²SCAN single point with band energies (10 atoms, 100 k-points, bands at 4 k-points): 11 s on 4 vCPUs (AMD EPYC).", "Our DFT code, r²SCAN DFPT Γ-point phonons, permittivity and Born charges with their ground state (10 atoms, 121 k-points, further k-points of its own for the field's response): 79 s on 16 vCPUs (AMD EPYC).", "pydefect, finite-size charge corrections, 13 runs: 2 to 3 s each on 4 vCPUs (AMD EPYC), summing to 32 s.", "Its runs, timed or not, include those on the perfect crystal, and the semilocal search for the defect's structures."]}}